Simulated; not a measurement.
{"formula": "Nb2V3W6", "space_group": "C2/m", "property": "electric field gradients and quadrupole couplings", "method": {"name": "r²SCAN", "program": "dft", "known_error": "In our tests on 74 crystals, none a known magnet or with a U, 83 quadrupole couplings lay typically 10% from the measured ones, but small ones can be far off, and in four salts with nearly degenerate d orbitals Fe's Mössbauer splittings were mostly 1.6 to 3 times too large."}, "notes": ["The gradients are for atoms at rest. Vzz is the tensor's principal value of largest size. A coupling is the size of eQVzz/h, for the isotope's tabulated quadrupole moment Q (Stone, IAEA, INDC(NDS)-0833, 2021). A site's number counts its element's sites in the structure's order.", "Spin–orbit coupling is left out, which can move the gradients at and beside W. In our tests it moved some heavy elements' by next to nothing, and Bi's in Bi₂Se₃ by over half.", "We haven't compared a gradient at W1, W2 and W3 with measurement, so the known error doesn't cover it.", "The gradients are those of the magnetic state, whose order, uneven filling of the orbitals or slight distortion can give a site a gradient or an asymmetry that the structure's symmetry forbids. Where it makes a site's atoms differ, the largest is given. An NQR line leaves out the hyperfine field of that order, which would split it.", "The remaining notes are on the crystal's structure and ground state.", "r²SCAN can give a metal moments that are too large, or that the real one lacks, and can choose the wrong order."], "caution": "Some of these results are doubtful; see the notes after them.", "values": {"sites": {"Nb": {"Vzz_1e21_V_per_m2": 2.47, "asymmetry": 0.11, "Vzz_axis": "along c (towards a neighbouring Nb)", "isotope": "93Nb", "quadrupole_coupling_size_MHz": 19.1, "highest_NQR_line_MHz": 3.18}, "V1": {"Vzz_1e21_V_per_m2": 1.77, "asymmetry": 0.52, "isotope": "51V", "quadrupole_coupling_size_MHz": 2.22, "highest_NQR_line_MHz": 0.463}, "V2": {"Vzz_1e21_V_per_m2": 1.05, "asymmetry": 0.56, "isotope": "51V", "quadrupole_coupling_size_MHz": 1.33, "highest_NQR_line_MHz": 0.275}, "W1": {"Vzz_1e21_V_per_m2": -3.43, "asymmetry": 0.7}, "W2": {"Vzz_1e21_V_per_m2": -2.79, "asymmetry": 0.39}, "W3": {"Vzz_1e21_V_per_m2": -3.34, "asymmetry": 0.08}}}, "structure": {"cell": {"a": 28.283, "b": 4.428, "c": 2.738, "beta": 93.65}, "sites": [["Nb", "4i", 0.4536, 0, 0.6329], ["V", "2a", 0, 0, 0], ["V", "4i", 0.1835, 0, 0.4549], ["W", "4i", 0.0942, 0, 0.7279], ["W", "4i", 0.272, 0, 0.184], ["W", "4i", 0.3606, 0, 0.9094]], "relaxed_in": "r²SCAN", "starting_structure": "a calculated one from the Alexandria database"}, "ground_state": {"method": "r²SCAN", "program": "dft", "energy_above_hull_meV_per_atom": 40, "magnetic_order": "antiferromagnetic", "kind_of_order_is_decided_in_this_method": false}, "notes_on_the_results": {"notes": ["At Nb, a coarser mesh of k-points changes the gradient by 7%.", "By Löwdin's projections, Nb's d orbitals hold 4.48 electrons, and dxy + dx²−y² − (dxz + dyz)/2 − dz² is −0.03, with z along the axis of Vzz. These counts move charge from anions to cations, so they compare only between sites with like neighbours, and to about 0.03 electron. A positive imbalance makes Vzz more positive, but uneven p orbitals, which aren't counted, often outweigh it.", "At V1, V2, W1, W2 and W3, a coarser mesh of k-points may change the gradient by up to a quarter, or by 0.04 × 10²¹ V/m² where it is small.", "The remaining notes are on the crystal's structure and ground state.", "The magnetic order is undecided, since the lowest states are too close to rank with confidence."]}, "run_times": {"this_property": ["r²SCAN single point with electric field gradients, 2 runs (22 atoms, spin-polarised): 85 s (252 k-points) and 2.8 min (576 k-points) on 16 vCPUs (AMD EPYC).", "r²SCAN single point (22 atoms, 270 k-points, spin-polarised): 2.7 min on 16 vCPUs (AMD EPYC).", "Together these used 1.8 vCPU-hours."]}}